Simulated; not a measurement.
{"formula": "Ca2GaIrO6", "space_group": "P2_1/c", "property": "altermagnetism and spin splitting", "method": {"name": "r²SCAN", "program": "dft", "known_error": "Its classing of a given order agreed with a second analysis for all 137 antiferromagnets in our tests, so it is as sure as the calculated order and structure."}, "notes": ["These values belong to the calculated collinear order, which may well not be the real one, and another order would have others.", "The values leave out spin–orbit coupling.", "The remaining notes are on the crystal's structure and ground state.", "The magnetic orders were compared without spin–orbit coupling, which is strong on Ir, and can change which is lowest.", "r²SCAN can choose the wrong magnetic order, or give one to a crystal that really has none."], "caution": "The crystal's structure or ground state is in some doubt; see the notes after the results.", "values": {"is_altermagnet": false, "largest_spin_moment_within_a_sphere_μB": 0.78, "best_other_order_less_best_altermagnet_meV_per_magnetic_atom": -18}, "structure": {"cell": {"a": 5.357, "b": 5.471, "c": 9.36, "beta": 125.3}, "sites": [["Ca", "4e", 0.2593, 0.0529, 0.7476], ["Ga", "2a", 0, 0, 0], ["Ir", "2d", 0.5, 0, 0.5], ["O", "4e", 0.1578, 0.0234, 0.247], ["O", "4e", 0.2498, 0.7072, 0.0489], ["O", "4e", 0.3481, 0.21, 0.0431]], "relaxed_in": "r²SCAN", "starting_structure": "a calculated one from the Alexandria database"}, "ground_state": {"method": "r²SCAN", "program": "dft", "energy_above_hull_meV_per_atom": 29, "magnetic_order": "antiferromagnetic"}, "notes_on_the_results": {"notes": ["In the calculated order, spins are parallel out to 5.36 Å, and opposed in half of the Ir–Ir pairs at 5.40 Å and in half at 5.42 Å. The real crystal's pattern can be another.", "It isn't an altermagnet, since a translation takes one spin's atoms to the other's, which makes the two spins' bands the same at every k-point. Of the orders that were searched, the best altermagnet lies 18 meV per Ir higher. That compares the best order of each sort on the structure and k-points of the search's rougher runs, and so leaves out what each gains by relaxing.", "The remaining notes are on the crystal's structure and ground state.", "The ground state's band edges weren't searched for again with spin–orbit coupling, so its gap with that may be too wide.", "Without a U, the gap in r²SCAN of a compound with moments on an open d shell can be several times too narrow.", "By the formula's charges, its Ir has four 5d electrons, and in an octahedron spin–orbit coupling usually leaves such an ion with no moment (J = 0). So the real crystal may well have no moments on Ir, and no order of them. In our tests K₂OsBr₆ and Ba₂YIrO₆ kept their moments even with the coupling, though both are really non-magnetic (Warzanowski et al., doi:10.1103/PhysRevB.108.125120, 2023; and Hammerath et al., arXiv:1707.06027, 2017)."]}}